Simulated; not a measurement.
{"formula": "VBO3", "space_group": "P2_1/m", "property": "electric field gradients and quadrupole couplings", "method": {"name": "r²SCAN+U (U = 1 eV on V)", "program": "dft", "known_error": "In our tests on 74 crystals, none a known magnet or with a U, 83 quadrupole couplings lay typically 10% from the measured ones, but small ones can be far off, and in four salts with nearly degenerate d orbitals Fe's Mössbauer splittings were mostly 1.6 to 3 times too large."}, "notes": ["The gradients are for atoms at rest. Vzz is the tensor's principal value of largest size. A coupling is the size of eQVzz/h, for the isotope's tabulated quadrupole moment Q (Stone, IAEA, INDC(NDS)-0833, 2021). A site's number counts its element's sites in the structure's order.", "The gradients are those of the magnetic state, whose order, uneven filling of the orbitals or slight distortion can give a site a gradient or an asymmetry that the structure's symmetry forbids. Where it makes a site's atoms differ, the largest is given. An NQR line leaves out the hyperfine field of that order, which would split it.", "The remaining notes are on the crystal's structure and ground state.", "In our tests on oxides, the gap in r²SCAN with a U missed measured ones by 0.5 eV on average, and was about as often too wide as too narrow.", "r²SCAN+U can choose the wrong magnetic order, or give one to a crystal that really has none.", "With a U, an order of the d orbitals can distort a crystal far more than it really does."], "caution": "The crystal's structure or ground state is in some doubt; see the notes after the results.", "values": {"sites": {"V": {"Vzz_1e21_V_per_m2": -7.03, "asymmetry": 0.69, "isotope": "51V", "quadrupole_coupling_size_MHz": 8.84, "highest_NQR_line_MHz": 1.8}, "B": {"Vzz_1e21_V_per_m2": 2.84, "asymmetry": 0.11, "Vzz_axis": "along a", "isotope": "11B", "quadrupole_coupling_size_MHz": 2.79, "highest_NQR_line_MHz": 1.4}, "O1": {"Vzz_1e21_V_per_m2": 4.65, "asymmetry": 0.35, "isotope": "17O", "quadrupole_coupling_size_MHz": 2.88, "highest_NQR_line_MHz": 0.843}, "O2": {"Vzz_1e21_V_per_m2": -7.87, "asymmetry": 0.35, "isotope": "17O", "quadrupole_coupling_size_MHz": 4.87, "highest_NQR_line_MHz": 1.43}}}, "structure": {"cell": {"a": 3.131, "b": 7.257, "c": 4.397, "beta": 108.57}, "sites": [["V", "2a", 0, 0, 0], ["B", "2e", 0.2757, 0.25, 0.562], ["O", "2e", 0.1075, 0.25, 0.2352], ["O", "4f", 0.3612, 0.0885, 0.735]], "relaxed_in": "r²SCAN+U (U = 1 eV on V)", "starting_structure": "a calculated one from the Alexandria database"}, "ground_state": {"method": "r²SCAN+U", "program": "dft", "energy_above_hull_meV_per_atom": 45, "magnetic_order": "ferromagnetic"}, "notes_on_the_results": {"notes": ["By Löwdin's projections, B's p orbital along the axis of Vzz holds 0.51 electrons, and the two across it 0.64 each on average. These counts move charge from anions to cations, so they compare only between sites with like neighbours, and to about 0.03 electron. In our tests an imbalance of under 0.2 electron followed the gradient poorly.", "The remaining notes are on the crystal's structure and ground state.", "The crystal's relaxation began in space group Cmcm with 10 atoms in the primitive cell, and didn't keep that symmetry.", "The crystal lies 45 meV per atom above another structure of this formula, a measured one (COD 7209472) in space group R-3c.", "The electrons with a U may settle in several states, and this is the lowest that a search found in this cell."]}, "run_times": {"this_property": ["r²SCAN+U single point with electric field gradients (10 atoms, 512 k-points, spin-polarised): 21 s on 16 vCPUs (AMD EPYC).", "r²SCAN+U single point (10 atoms, 512 k-points, spin-polarised): 36 s on 16 vCPUs (AMD EPYC).", "Together these used 15 vCPU-minutes."]}}